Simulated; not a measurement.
{"formula": "Cs2MgHF3", "space_group": "Immm", "property": "spin–orbit splittings at the band edges", "method": {"name": "r²SCAN with spin–orbit coupling", "program": "dft", "known_error": "In our tests on 11 semiconductors with no atom heavier than tellurium, r²SCAN's split-off energies were typically 5% under the measured ones (in Carrier and Wei, arXiv:cond-mat/0403409), while its gaps are usually too narrow, and its spin splittings have had only one test against measurement (Sakano et al., arXiv:1205.3005)."}, "notes": ["The bands, and so the gap, were made self-consistent with spin–orbit coupling, with no atom moved.", "The crystal has an inversion, which with time reversal keeps every level twofold, so no band's spins are split.", "Coordinates of k are in the reciprocal axes of the conventional cell.", "The remaining notes are on the crystal's structure and ground state.", "The gap in r²SCAN is typically 20 to 30% too narrow, by our tests."], "values": {"r²SCAN_gap_without_the_coupling_eV": 4.96, "r²SCAN_gap_with_the_coupling_eV": 4.97, "valence_top_at": "near k = (0, 0.52, 0)", "conduction_bottom_at": "near k = (0, 0, 0.5)", "valence_spin_splitting_meV": 0, "valence_spin_splitting_coefficient_α_eV_Å": 0, "conduction_spin_splitting_meV": 0, "conduction_spin_splitting_coefficient_α_eV_Å": 0}, "structure": {"cell": {"a": 4.17, "b": 4.248, "c": 14.714}, "sites": [["Cs", "4i", 0, 0, 0.3498], ["Mg", "2a", 0, 0, 0], ["H", "2d", 0.5, 0, 0.5], ["F", "2b", 0, 0.5, 0.5], ["F", "4i", 0, 0, 0.134]], "relaxed_in": "r²SCAN", "starting_structure": "a calculated one from the Alexandria database"}, "ground_state": {"method": "r²SCAN", "program": "dft", "energy_above_hull_meV_per_atom": 23, "magnetic_order": "none"}, "notes_on_the_results": {"notes": ["Without the coupling, neither edge is a threefold level that lies clear of the other bands, so no split-off energy is given."]}, "run_times": {"this_property": ["r²SCAN+SOC single point with band energies (7 atoms, 64 k-points, with a search for the band edges over many further k-points): 9 s on 16 vCPUs (Intel Xeon)."]}}